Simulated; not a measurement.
{"formula": "ZnIn2SeS3", "space_group": "P2/m", "property": "effective masses", "method": {"name": "r²SCAN+rVV10 without spin–orbit coupling or phonons, as the bare bands' conductivity masses, averaged over each edge's carriers at 300 K", "program": "The DFT code and BoltzTraP2 26.3.1", "known_error": "In our tests against HSE06 with spin–orbit coupling, r²SCAN's mean masses were 8% off for the electrons of 12 semiconductors and 13% off for the holes of nine, which were mostly too light."}, "notes": ["The layers lie in the ab plane.", "A carrier's mass is the harmonic mean over directions.", "The distance to the next band is the least at one k-point, among the states within 0.1 eV of the edge.", "Spin–orbit coupling on its heavy atoms can change the masses markedly.", "Coordinates of k are in the reciprocal axes of the conventional cell.", "The remaining notes are on the crystal's structure and ground state.", "The gap in r²SCAN+rVV10 is typically 20 to 30% too narrow, by our tests."], "values": {"electron_mass_mₑ": 0.19, "electron_masses_by_direction_mₑ": {"at 4° from the normal to the ab plane": 0.21, "across that direction": 0.18}, "electron_mass_within_layers_mₑ": 0.18, "electron_density_of_states_mass_mₑ": 0.18, "effective_density_of_conduction_states_at_300_K_per_cm3": 2e+18, "conduction_bottom_at": "Γ", "distance_to_the_next_conduction_band_eV": 0.25, "hole_mass_mₑ": 0.63, "hole_masses_by_direction_mₑ": {"along b": 0.25, "normal to the bc plane": 1.7, "along c": 6.1}, "hole_mass_within_layers_mₑ": 0.44, "hole_density_of_states_mass_mₑ": 1.2, "effective_density_of_valence_states_at_300_K_per_cm3": 3.5e+19, "valence_top_at": "zone-boundary point k = (0, 0, 0.5)", "distance_to_the_next_valence_band_eV": 0.01}, "structure": {"cell": {"a": 6.767, "b": 3.913, "c": 12.746, "beta": 99.95}, "sites": [["Zn", "2m", 0.235, 0, 0.7049], ["In", "1a", 0, 0, 0], ["In", "1e", 0.5, 0.5, 0], ["In", "2n", 0.2733, 0.5, 0.3124], ["Se", "2n", 0.3521, 0.5, 0.6216], ["S", "2m", 0.1041, 0, 0.3719], ["S", "2m", 0.2969, 0, 0.8918], ["S", "2n", 0.2013, 0.5, 0.1094]], "relaxed_in": "r²SCAN+rVV10", "starting_structure": "a calculated one, made by putting other elements into a structure from the Materials Project or the Crystallography Open Database and relaxing it with the learned potential PET-OMat"}, "ground_state": {"method": "r²SCAN+rVV10", "program": "dft", "energy_above_hull_meV_per_atom": 13, "magnetic_order": "none"}, "run_times": {"this_property": ["r²SCAN+rVV10 single point with band energies, 6 runs (14 atoms, 30 k-points): from 9 s (bands at 50 k-points) to 29 s (bands at 257 k-points) on 16 vCPUs (AMD EPYC), summing to 1.9 min.", "BoltzTraP2, band interpolation and Boltzmann transport (14 atoms, 7 bands, 708 irreducible k-points): 25 s on 4 vCPUs (AMD EPYC).", "Together these used 32 vCPU-minutes."]}}